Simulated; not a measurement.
{"formula": "Co2PtSb6", "space_group": "P-31m", "property": "electric field gradients and quadrupole couplings", "method": {"name": "r²SCAN", "program": "dft", "known_error": "These runs use's own PAW data, which differ from the ground state's."}, "notes": ["The gradients are for atoms at rest. Vzz is the tensor's principal value of largest size. A coupling is the size of eQVzz/h, for the isotope's tabulated quadrupole moment Q (Stone, IAEA, INDC(NDS)-0833, 2021).", "Spin–orbit coupling is left out, which can move the gradients at and beside Pt and Sb. In our tests it moved some heavy elements' by next to nothing, and Bi's in Bi₂Se₃ by over half.", "We haven't compared a gradient at Pt with measurement, so the known error doesn't cover it.", "The remaining notes are on the crystal's structure and ground state.", "r²SCAN puts the magnetic metals Cr, Fe and Co too low in energy beside many of their compounds, so one that has been made can seem unstable, most of all where that element is among its competing phases."], "caution": "Some of these results are doubtful; see the notes after them.", "values": {"sites": {"Co": {"Vzz_1e21_V_per_m2": 1.85, "asymmetry": 0.0, "isotope": "59Co", "quadrupole_coupling_size_MHz": 18.8, "highest_NQR_line_MHz": 4.03}, "Pt": {"Vzz_1e21_V_per_m2": -4.96, "asymmetry": 0.0, "Vzz_axis": "along c"}, "Sb": {"Vzz_1e21_V_per_m2": 22.4, "asymmetry": 0.5, "isotope": "121Sb", "quadrupole_coupling_size_MHz": 294, "highest_NQR_line_MHz": 84.3}}}, "structure": {"cell": {"a": 6.636, "c": 5.114}, "sites": [["Co", "2c", "1/3", "2/3", 0], ["Pt", "1b", 0, 0, 0.5], ["Sb", "6k", 0.359, 0, 0.2547]], "relaxed_in": "r²SCAN", "starting_structure": "a calculated one from the Alexandria database"}, "ground_state": {"method": "r²SCAN", "program": "dft", "energy_above_hull_meV_per_atom": 95, "magnetic_order": "none"}, "notes_on_the_results": {"notes": ["By Löwdin's projections in the DFT code, Pt's d orbitals hold 8.99 electrons, and dxy + dx²−y² − (dxz + dyz)/2 − dz² is −0.09, with z along the axis of Vzz. These counts move charge from anions to cations, so they compare only between sites with like neighbours, and to about 0.03 electron. A positive imbalance makes Vzz more positive, but uneven p orbitals, which aren't counted, often outweigh it.", "The gradient at Pt is what is left of large parts that cancel.", "At Co and Sb, a coarser mesh of k-points may change the gradient by up to a quarter, or by 0.04 × 10²¹ V/m² where it is small."]}, "run_times": {"this_property": ["r²SCAN single point with electric field gradients (9 atoms, 2,058 k-points): 90 s on 4 vCPUs (Intel Xeon).", "r²SCAN single point with electric field gradients on a coarser k-mesh as a check (9 atoms, 1,300 k-points): 98 s on 4 vCPUs (Intel Xeon).", "r²SCAN single point (9 atoms, 640 k-points): 38 s on 4 vCPUs (Intel Xeon).", "Together these used 15 vCPU-minutes."]}}